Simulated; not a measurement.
{"formula": "CaMg3", "space_group": "Cmcm", "property": "electric field gradients and quadrupole couplings", "method": {"name": "r²SCAN", "program": "dft", "known_error": "In our tests on 74 crystals, 83 quadrupole couplings of various elements lay typically 10% from the measured ones, and within 25% four times in five, though small ones can be far off."}, "notes": ["The gradients are for atoms at rest. Vzz is the tensor's principal value of largest size. A coupling is the size of eQVzz/h, for the isotope's tabulated quadrupole moment Q (Stone, IAEA, INDC(NDS)-0833, 2021). A site's number counts its element's sites in the structure's order.", "The remaining notes are on the crystal's structure and ground state.", "The crystal's structure is within 0.1 Å of space group P6_3/mmc."], "caution": "Some of these results are doubtful; see the notes after them.", "structure": {"cell": {"a": 6.82, "b": 11.881, "c": 5.302}, "sites": [["Ca", "4c", 0, 0.1677, 0.25], ["Mg", "4c", 0, 0.6579, 0.25], ["Mg", "8g", 0.238, 0.4214, 0.25]], "relaxed_in": "r²SCAN", "starting_structure": "a calculated one from the Alexandria database"}, "values": {"sites": {"Ca": {"Vzz_1e21_V_per_m2": 0.86, "asymmetry": 0.08, "isotope": "43Ca", "quadrupole_coupling_size_MHz": 0.844, "highest_NQR_line_MHz": 0.181}, "Mg1": {"Vzz_1e21_V_per_m2": 0.48, "asymmetry": 0.36, "Vzz_axis": "along b", "isotope": "25Mg", "quadrupole_coupling_size_MHz": 2.3, "highest_NQR_line_MHz": 0.675}, "Mg2": {"Vzz_1e21_V_per_m2": 0.48, "asymmetry": 0.32, "Vzz_axis": "at 30° to its shortest bond (to Mg)", "isotope": "25Mg", "quadrupole_coupling_size_MHz": 2.31, "highest_NQR_line_MHz": 0.681}}}, "ground_state": {"method": "r²SCAN", "program": "dft", "energy_above_hull_meV_per_atom": 53, "magnetic_order": "none"}, "notes_on_the_results": {"notes": ["At Ca, a coarser mesh of k-points may change the gradient by up to a quarter, or by 0.04 × 10²¹ V/m² where it is small.", "The remaining notes are on the crystal's structure and ground state.", "Another structure of this formula, one from the Materials Project in space group Fm-3m, lies 8 meV per atom below the crystal."]}, "run_times": {"this_property": ["r²SCAN single point with electric field gradients, 2 runs (8 atoms): 10 s (864 k-points) and 22 s (1,872 k-points) on 16 vCPUs (Intel Xeon)."]}}